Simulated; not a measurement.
{"formula": "Y4N2S3", "space_group": "C2/c", "property": "Bader charges", "method": {"name": "r²SCAN, with Bader's analysis of the density", "program": "our DFT code", "known_error": "In our tests on over 100 crystals, our DFT code's and VASP's mean charges of an element differed by 0.01 e in the median, and by about 0.3 e at most, in perchlorates, where our DFT code's match a calculation with all the electrons."}, "notes": ["Sites are numbered by element in the order of the structure's list, and are given only where an element's atoms differ by 0.05 e or more.", "A Bader charge is not an oxidation state: in a salt it's usually smaller, and in an alloy it also counts how the atoms share the space.", "Our own script averages the atoms' charges, and gives any maximum of the density on a bond between two like atoms of a non-metal or metalloid to those atoms.", "The remaining notes are on the crystal's structure and ground state.", "The gap in r²SCAN is typically 20 to 30% too narrow, by our tests."], "structure": {"cell": {"a": 17.282, "b": 9.514, "c": 12.332, "beta": 134.98}, "sites": [["Y", "8f", 0.0916, 0.2045, 0.6828], ["Y", "8f", 0.1186, 0.192, 0.2451], ["Y", "8f", 0.1359, 0.4449, 0.0296], ["Y", "8f", 0.1759, 0.0424, 0.0644], ["N", "8f", 0.0836, 0.2297, 0.0377], ["N", "8f", 0.1907, 0.0093, 0.7535], ["S", "4c", 0.25, 0.25, 0], ["S", "4e", 0, 0.9755, 0.25], ["S", "8f", 0.0983, 0.4968, 0.7228], ["S", "8f", 0.141, 0.2496, 0.5065]], "relaxed_in": "r²SCAN", "starting_structure": "a guess, made by putting other elements into another crystal's structure, and relaxing or resizing it with learned potentials"}, "values": {"mean_charges_e": {"Y": 2.01, "N": -1.84, "S": -1.45}, "charges_of_unlike_sites_e": {"Y1": 1.99, "Y2": 2.02, "Y3": 2.04, "Y4": 1.97}, "mean_basin_volumes_Å3": {"Y": 14.5, "N": 17.1, "S": 29.0}}, "ground_state": {"method": "r²SCAN", "program": "our DFT code", "energy_above_hull_meV_per_atom": 44, "magnetic_order": "none"}, "notes_on_the_results": {"notes": ["The remaining notes are on the crystal's structure and ground state.", "The crystal lies 44 meV per atom above another structure of this formula, one from the Materials Project in space group C2/m."]}, "run_times": {"this_property": ["Our DFT code, r²SCAN single point with Bader charges (36 atoms, 72 k-points): 48 s on 16 vCPUs (Intel Xeon)."]}}